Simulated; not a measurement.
{"formula": "La2BiAs3", "space_group": "Imm2", "property": "orbital make-up of the electronic states", "method": {"name": "r²SCAN+rVV10, with Löwdin's projections of the states", "program": "our DFT code", "known_error": "In our tests on 61 crystals, our DFT code and VASP agreed within 0.05 eV on a centre and 1 point on a share nine times in ten, but another choice of orbitals often changes a share by 10 to 60% of itself, and typically moves a centre by 0.1 eV, or by 0.3 for an early metal's d and 0.7 for a metal's p."}, "notes": ["Our DFT code projects the states on free atoms' orbitals, made orthogonal by Löwdin's method, and our own script averages over energy, so counts and shares are approximate.", "A shell's centre is the mean energy of the middle 80% of its filled states, over all its element's atoms, and its marks are the means around their 10% and 90% points. Its count includes its share of the bonds, so a formally empty shell has one too.", "Energies are from the valence-band top, and states are counted down to −12 eV, or −17 for La 5d, Bi 6s, Bi 6p, As 4s and As 4p. A shell may have gaps between its marks, so its centre is a mean and needn't be a level. Weight in a distant band can pull a mark far out, and the centre too.", "The shares of the highest filled and the lowest empty state are means over any states that are degenerate with them. Those within 0.3 eV can differ, since a flatter band nearby can outweigh that state.", "The rest of the states lies in shells that aren't named, such as most elements' outer s, or in no orbital, as between the atoms. Most metals' empty p shells aren't projected on, so their neighbours' counts and shares take in part of that weight.", "The d shell of La is wide enough to take in part of the neighbours' states, so its weight in the filled states can be too high.", "The f shell of La is empty in the free atom, so its count is mixed in from other states, and its weight in the filled states depends much on the projection.", "r²SCAN puts the empty f levels of La too low, so their share of the lowest empty states can be too high.", "These states are calculated without spin–orbit coupling, which would split Bi 6p.", "The remaining notes are on the crystal's structure and ground state.", "Without spin–orbit coupling, the gap in r²SCAN+rVV10 of a compound of Pb, Bi or Po can be far wider than the real one, as it is in PbTe and Bi₂Te₃.", "With spin–orbit coupling a gap in r²SCAN+rVV10 is usually too narrow, so it needn't be nearer the real one than the gap without."], "values": {"filled_shells": {"La 5d": {"electrons_per_atom": 1.9, "centre_eV": null, "lower_mark_eV": null, "upper_mark_eV": -0.8}, "La 4f": {"electrons_per_atom": 0.2, "centre_eV": -1.08, "lower_mark_eV": -4.2, "upper_mark_eV": -0.4}, "Bi 6s": {"electrons_per_atom": 1.9, "centre_eV": -10.59, "lower_mark_eV": -12.4, "upper_mark_eV": -4.4}, "Bi 6p": {"electrons_per_atom": 2.5, "centre_eV": null, "lower_mark_eV": null, "upper_mark_eV": -1.4}, "As 4s": {"electrons_per_atom": 1.6, "centre_eV": -9.7, "lower_mark_eV": -11.6, "upper_mark_eV": -8.0}, "As 4p": {"electrons_per_atom": 3.9, "centre_eV": -1.73, "lower_mark_eV": -4.5, "upper_mark_eV": -0.6}}, "shares_within_0.3_eV_of_the_valence_band_top_percent": {"As 4p": 77, "La 4f": 12, "La 5d": 7, "Bi 6s": 1, "Bi 6p": 1, "the rest": 3}, "shares_within_0.3_eV_of_the_conduction_band_bottom_percent": {"La 5d": 84, "As 4p": 9, "La 4f": 4, "Bi 6p": 1, "the rest": 3}, "shares_of_the_highest_filled_state_percent": {"As 4p": 79, "La 4f": 17, "La 5d": 1, "the rest": 2}, "shares_of_the_lowest_empty_state_percent": {"La 5d": 94, "As 4p": 3, "La 4f": 1, "the rest": 3}}, "structure": {"cell": {"a": 4.305, "b": 18.428, "c": 4.384}, "sites": [["La", "4d", 0, 0.3345, 0], ["Bi", "2a", 0, 0, 0.0715], ["As", "2b", 0, 0.5, -0.008], ["As", "4d", 0, 0.167, 0.0064]], "relaxed_in": "r²SCAN+rVV10", "starting_structure": "a calculated one from the Alexandria database"}, "ground_state": {"method": "r²SCAN+rVV10", "program": "our DFT code", "energy_above_hull_meV_per_atom": 41, "magnetic_order": "none"}, "notes_on_the_results": {"notes": ["Part of La 5d lies far down, among the s bands, which pull its lower mark down to −9.3 eV, and can pull its centre too, which comes out at −2.44 eV, so neither is given as a value.", "Part of Bi 6p lies far down, among the s bands, which pull its lower mark down to −8.5 eV, and can pull its centre too, which comes out at −3.32 eV, so neither is given as a value."]}, "run_times": {"this_property": ["Our DFT code, r²SCAN+rVV10 single point with density of states (6 atoms, 7×7×7 k-mesh, 13×13×13 k-mesh for the density of states): 37 s on 16 vCPUs (AMD EPYC)."]}}